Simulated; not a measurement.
{"formula": "Ni6Zn5Ge", "space_group": "Cmmm", "property": "orbital make-up of the electronic states", "method": {"name": "r²SCAN, with Löwdin's projections of the states", "program": "our DFT code", "known_error": "In our tests on 61 crystals, our DFT code and VASP agreed within 0.05 eV on a centre and 1 point on a share nine times in ten, but another choice of orbitals often changes a share by 10 to 60% of itself, and typically moves a centre by 0.1 eV, or by 0.3 for an early metal's d and 0.7 for a metal's p."}, "notes": ["Our DFT code projects the states on free atoms' orbitals, made orthogonal by Löwdin's method, and our own script averages over energy, so counts and shares are approximate.", "A shell's centre is the mean energy of the middle 80% of its filled states, over all its element's atoms, and its marks are the means around their 10% and 90% points. Its count includes its share of the bonds, so a formally empty shell has one too.", "In our tests against measurement (in arXiv:1505.05245 and arXiv:2007.11150), r²SCAN put the d states of Zn and Cd 1.6 to 3.2 eV too high.", "Energies are from the Fermi level, and states are counted down to −12 eV, or −17 for Zn 3d, Ge 4s and Ge 4p. A shell may have gaps between its marks, so its centre is a mean and needn't be a level. Weight in a distant band can pull a mark far out, and the centre too.", "Densities of states are of both spins, and are converged to about 5%, except beside narrow peaks and in dips. Those at the Fermi level are averaged over about 0.1 eV, so beside a steep edge they take in its tail.", "The rest of the states lies in shells that aren't named, such as most elements' outer s, or in no orbital, as between the atoms. Most metals' empty p shells aren't projected on, so their neighbours' counts and shares take in part of that weight."], "caution": "The crystal's structure or ground state is in some doubt; see the notes after the results.", "values": {"filled_shells": {"Ni 3d": {"electrons_per_atom": 9.1, "centre_eV": -1.97, "lower_mark_eV": -3.7, "upper_mark_eV": -1.0}, "Zn 3d": {"electrons_per_atom": 10.0, "centre_eV": -7.55, "lower_mark_eV": -8.0, "upper_mark_eV": -6.9}, "Ge 4s": {"electrons_per_atom": 1.5, "centre_eV": -10.06, "lower_mark_eV": -11.8, "upper_mark_eV": -4.9}, "Ge 4p": {"electrons_per_atom": 3.5, "centre_eV": -4.86, "lower_mark_eV": -8.1, "upper_mark_eV": -1.5}}, "states_at_the_fermi_level_per_eV_per_atom": 0.51, "mean_states_per_eV_per_atom_in_ranges_from_the_fermi_level": {"−1.5 to 0 eV": 1.1, "−0.3 to 0 eV": 0.5, "0 to 0.3 eV": 0.47, "0 to 1.5 eV": 0.33}, "shares_at_the_fermi_level_percent": {"Ni 3d": 64, "Ge 4p": 7, "Ge 4s": 1, "Zn 3d": 1, "the rest": 27}, "states_at_the_fermi_level_per_eV_per_atom_of_its_element": {"Ni 3d": 0.66, "Zn 3d": 0.011, "Ge 4s": 0.056, "Ge 4p": 0.44}}, "structure": {"cell": {"a": 4.124, "b": 12.409, "c": 5.47}, "sites": [["Ni", "4k", 0, 0, 0.2585], ["Ni", "8n", 0, 0.3387, 0.2522], ["Zn", "2b", 0.5, 0, 0], ["Zn", "4i", 0, 0.1687, 0], ["Zn", "4j", 0, 0.1733, 0.5], ["Ge", "2c", 0.5, 0, 0.5]], "relaxed_in": "r²SCAN", "starting_structure": "a calculated one from the Alexandria database"}, "ground_state": {"method": "r²SCAN", "program": "our DFT code", "energy_above_hull_meV_per_atom": 10, "magnetic_order": "none"}, "notes_on_the_results": {"notes": ["Within 1.5 eV of the Fermi level the density of states, per eV and atom and averaged over about 0.1 eV, is highest (3.27) at −1.35 eV. It stays above half of that from −2.18 to −1.18 eV, which reaches beyond those 1.5 eV. Within 1.5 eV of the Fermi level it is lowest (0.22) at the upper end of that range.", "The remaining notes are on the crystal's structure and ground state.", "The crystal lies 10 meV per atom above another structure of this formula, one built by analogy with a form of Ni₆Zn₅Si, in space group Immm."]}, "run_times": {"this_property": ["Our DFT code, r²SCAN single point with density of states (12 atoms, 567 k-points, 3,468-point k-mesh for the density of states): 71 s on 16 vCPUs (Intel Xeon)."]}}